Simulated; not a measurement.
{"material": "amorphous Ga₀.₇Al₀.₃O₁.₅ on GaN", "family": "amorphous insulators on GaN and silicon carbide", "design": {"channel": "GaN", "host": "Ga", "guest": "Al", "share": 0.3, "nitrogen": 0}, "what": "one periodic stack of amorphous Ga₀.₇Al₀.₃O₁.₅ and GaN(0001), with two interfaces", "formula": "Al15Ga155H18N120O84", "method": "Quenched from the melt with the learned potential PET-MAD, and partly relaxed in r²SCAN with the channel's inner planes held. The barriers use this stack's line-up, HSE06 edges for the channel, and dielectric-dependent PBE0 edges for the vibrating glass. The channel is two mirrored halves, whose backs are capped with hydrogen and face each other across a gap.", "check_against_measurements": {"summary": "Barriers for holes were compared with 18 photoemission values from three groups, mostly of simple oxides on GaN. A change of insulator within one group's values was 0.63 eV off, against 1.03 eV for predicting no change, but among the metal oxides alone it was hardly better than predicting no change. Barriers for electrons failed the same check (1.6 eV off, no better than no change), and oxynitrides, the interface's own dipole and the other properties are unchecked.", "properties": {"barrier for holes": {"bar": "missed, with an error in a change of 0.63 eV, where 0.5 was allowed and predicting no change gives 1.03", "least_change_taken_as_resolved": "0.65 eV"}}, "failed": {"barrier for electrons": "an error in a change of 1.63 eV, against a bar of 0.50 and 1.60 for predicting no change"}}, "known_limit": "Against 12 measured cases on GaN and SiC, ten of this method's conduction edges were within about 0.8 eV, as often high as low. MgO's was about 3 eV too low, and that of an oxide of Al and Ti 1.5 eV too high. So a change in the barrier for electrons between insulators was no better than predicting none.", "caveats": ["By our own rule, a cell is partly crystallised if its cations' strongest Bragg peak is over half a perfect crystal's. Glassy ones have 0.15 to 0.4 of it, and some lie between.", "The hybrid's gaps of these glasses can miss those of real films by about 2 eV either way. Silica's is 9.9 eV against a measured 8.9 (Afanas'ev and Stesmans, 2000), and MgO's barriers on GaN are 2.3 eV for holes and 0.1 for electrons, against a measured 1.2 and 2.8 (Supardan and colleagues, 2019)."], "against_photoemission": "This very pair wasn't compared. In the check's Ga₂O₃ on GaN, the insulator's conduction edge over the channel's valence edge is 0.38 eV below one group's measured value, and the barrier for holes is within 0.1 eV of one group's measured value. This design may miss by another amount.", "quench_ps": 13.8, "partly_crystallised": false, "strongest_bragg_peak_of_the_cations": 0.199, "barriers_ev": {"electrons": 1.27, "holes": 0.955}, "r2scan_gap_at_one_k_point_ev": 1.664, "largest_force_left_ev_angstrom": 0.051, "structure_from_learned_potential": {"lattice_angstrom": [[9.567, 5.524, 0.0], [-9.567, 5.524, 0.0], [0.0, 0.0, 45.905]], "sites_fractional": [["Ga", 0.0065, 0.4998, 0.6129], ["Ga", 0.1678, 0.8278, 0.6105], ["Ga", 0.0048, 0.9956, 0.6112], ["Ga", 0.1727, 0.328, 0.612], ["Ga", 0.3327, 0.661, 0.6114], ["Ga", 0.3376, 0.165, 0.6109], ["Ga", 0.5023, 0.5006, 0.611], ["Ga", 0.6706, 0.8299, 0.61], ["Ga", 0.5049, 0.996, 0.6103], ["Ga", 0.6726, 0.3322, 0.6112], ["Ga", 0.8382, 0.6683, 0.611], ["Ga", 0.8382, 0.1683, 0.6106], ["N", 0.1686, 0.6623, 0.5965], ["N", 0.3372, 0.9971, 0.5979], ["N", 0.1708, 0.163, 0.5969], ["N", 0.3348, 0.4959, 0.597], ["N", 0.5012, 0.8282, 0.5975], ["N", 0.5047, 0.3336, 0.5981], ["N", 0.6695, 0.6639, 0.5967], ["N", 0.8384, 0.0001, 0.5978], ["N", 0.6699, 0.1648, 0.5964], ["N", 0.8386, 0.4997, 0.5984], ["N", 0.0034, 0.8311, 0.5962], ["N", 0.0069, 0.3329, 0.5983], ["Ga", 0.1666, 0.6657, 0.5546], ["Ga", 0.3335, 0.9993, 0.5548], ["Ga", 0.167, 0.1663, 0.5546], ["Ga", 0.3334, 0.4993, 0.5548], ["Ga", 0.4996, 0.8321, 0.5547], ["Ga", 0.5008, 0.3335, 0.555], ["Ga", 0.667, 0.666, 0.5544], ["Ga", 0.8344, 0.0003, 0.5549], ["Ga", 0.667, 0.1664, 0.5543], ["Ga", 0.8346, 0.5002, 0.5552], ["Ga", 0.0003, 0.8331, 0.5543], ["Ga", 0.0015, 0.3338, 0.5552], ["N", 0.0, 0.5, 0.5407], ["N", 0.1667, 0.8333, 0.5407], ["N", 0.0, 0.0, 0.5407], ["N", 0.1667, 0.3333, 0.5407], ["N", 0.3333, 0.6667, 0.5407], ["N", 0.3333, 0.1667, 0.5407], ["N", 0.5, 0.5, 0.5407], ["N", 0.6667, 0.8333, 0.5407], ["N", 0.5, 0.0, 0.5407], ["N", 0.6667, 0.3333, 0.5407], ["N", 0.8333, 0.6667, 0.5407], ["N", 0.8333, 0.1667, 0.5407], ["Ga", 0.0, 0.5, 0.4981], ["Ga", 0.1667, 0.8333, 0.4981], ["Ga", 0.0, 0.0, 0.4981], ["Ga", 0.1667, 0.3333, 0.4981], ["Ga", 0.3333, 0.6667, 0.4981], ["Ga", 0.3333, 0.1667, 0.4981], ["Ga", 0.5, 0.5, 0.4981], ["Ga", 0.6667, 0.8333, 0.4981], ["Ga", 0.5, 0.0, 0.4981], ["Ga", 0.6667, 0.3333, 0.4981], ["Ga", 0.8333, 0.6667, 0.4981], ["Ga", 0.8333, 0.1667, 0.4981], ["N", 0.1667, 0.6667, 0.4841], ["N", 0.3333, 1.0, 0.4841], ["N", 0.1667, 0.1667, 0.4841], ["N", 0.3333, 0.5, 0.4841], ["N", 0.5, 0.8333, 0.4841], ["N", 0.5, 0.3333, 0.4841], ["N", 0.6667, 0.6667, 0.4841], ["N", 0.8333, 1.0, 0.4841], ["N", 0.6667, 0.1667, 0.4841], ["N", 0.8333, 0.5, 0.4841], ["N", 0.0, 0.8333, 0.4841], ["N", 1.0, 0.3333, 0.4841], ["Ga", 0.1667, 0.6667, 0.4415], ["Ga", 0.3333, 1.0, 0.4415], ["Ga", 0.1667, 0.1667, 0.4415], ["Ga", 0.3333, 0.5, 0.4415], ["Ga", 0.5, 0.8333, 0.4415], ["Ga", 0.5, 0.3333, 0.4415], ["Ga", 0.6667, 0.6667, 0.4415], ["Ga", 0.8333, 1.0, 0.4415], ["Ga", 0.6667, 0.1667, 0.4415], ["Ga", 0.8333, 0.5, 0.4415], ["Ga", 0.0, 0.8333, 0.4415], ["Ga", 1.0, 0.3333, 0.4415], ["N", 0.0, 0.5, 0.4275], ["N", 0.1667, 0.8333, 0.4275], ["N", 0.0, 0.0, 0.4275], ["N", 0.1667, 0.3333, 0.4275], ["N", 0.3333, 0.6667, 0.4275], ["N", 0.3333, 0.1667, 0.4275], ["N", 0.5, 0.5, 0.4275], ["N", 0.6667, 0.8333, 0.4275], ["N", 0.5, 0.0, 0.4275], ["N", 0.6667, 0.3333, 0.4275], ["N", 0.8333, 0.6667, 0.4275], ["N", 0.8333, 0.1667, 0.4275], ["Ga", 0.0, 0.5, 0.3849], ["Ga", 0.1667, 0.8333, 0.3849], ["Ga", 0.0, 0.0, 0.3849], ["Ga", 0.1667, 0.3333, 0.3849], ["Ga", 0.3333, 0.6667, 0.3849], ["Ga", 0.3333, 0.1667, 0.3849], ["Ga", 0.5, 0.5, 0.3849], ["Ga", 0.6667, 0.8333, 0.3849], ["Ga", 0.5, 0.0, 0.3849], ["Ga", 0.6667, 0.3333, 0.3849], ["Ga", 0.8333, 0.6667, 0.3849], ["Ga", 0.8333, 0.1667, 0.3849], ["N", 0.1667, 0.6667, 0.371], ["N", 0.3333, 1.0, 0.371], ["N", 0.1667, 0.1667, 0.371], ["N", 0.3333, 0.5, 0.371], ["N", 0.5, 0.8333, 0.371], ["N", 0.5, 0.3333, 0.371], ["N", 0.6667, 0.6667, 0.371], ["N", 0.8333, 1.0, 0.371], ["N", 0.6667, 0.1667, 0.371], ["N", 0.8333, 0.5, 0.371], ["N", 0.0, 0.8333, 0.371], ["N", 1.0, 0.3333, 0.371], ["H", 0.3333, 1.0, 0.3487], ["H", 0.1667, 0.1667, 0.3487], ["H", 0.3333, 0.5, 0.3487], ["H", 0.5, 0.8333, 0.3487], ["H", 0.6667, 0.6667, 0.3487], ["H", 0.6667, 0.1667, 0.3487], ["H", 0.8333, 0.5, 0.3487], ["H", 0.0, 0.8333, 0.3487], ["H", 1.0, 0.3333, 0.3487], ["Ga", 0.0025, 0.5007, 0.9995], ["Ga", 0.1629, 0.8246, 0.9997], ["Ga", 0.0023, 0.998, 0.0006], ["Ga", 0.1655, 0.3331, 0.0008], ["Ga", 0.338, 0.6672, 0.0009], ["Ga", 0.3303, 0.1615, 0.0012], ["Ga", 0.499, 0.4967, 0.0004], ["Ga", 0.6743, 0.8383, 0.0003], ["Ga", 0.5009, 0.9992, 0.9996], ["Ga", 0.6649, 0.3331, 0.9996], ["Ga", 0.8311, 0.6632, 0.0002], ["Ga", 0.8321, 0.1734, 0.0021], ["N", 0.171, 0.6657, 0.0143], ["N", 0.3316, 0.9941, 0.0132], ["N", 0.1662, 0.1664, 0.014], ["N", 0.3332, 0.4988, 0.0143], ["N", 0.5044, 0.8355, 0.0136], ["N", 0.498, 0.3305, 0.0144], ["N", 0.6635, 0.6668, 0.0139], ["N", 0.8387, 0.0064, 0.0138], ["N", 0.6613, 0.165, 0.0147], ["N", 0.8335, 0.4959, 0.0138], ["N", 0.9985, 0.8296, 0.0143], ["N", 0.0021, 0.3351, 0.015], ["Ga", 0.1671, 0.6665, 0.0566], ["Ga", 0.3333, 0.9989, 0.0562], ["Ga", 0.1664, 0.1668, 0.0567], ["Ga", 0.3334, 0.4998, 0.0567], ["Ga", 0.5007, 0.8339, 0.0565], ["Ga", 0.5002, 0.3331, 0.0567], ["Ga", 0.6661, 0.6665, 0.0565], ["Ga", 0.8342, 0.001, 0.0566], ["Ga", 0.6655, 0.1666, 0.0568], ["Ga", 0.8335, 0.499, 0.0563], ["Ga", 0.9999, 0.8325, 0.0566], ["Ga", 0.0007, 0.3343, 0.057], ["N", 0.0, 0.5, 0.0705], ["N", 0.1667, 0.8333, 0.0705], ["N", 0.0, 0.0, 0.0705], ["N", 0.1667, 0.3333, 0.0705], ["N", 0.3333, 0.6667, 0.0705], ["N", 0.3333, 0.1667, 0.0705], ["N", 0.5, 0.5, 0.0705], ["N", 0.6667, 0.8333, 0.0705], ["N", 0.5, 0.0, 0.0705], ["N", 0.6667, 0.3333, 0.0705], ["N", 0.8333, 0.6667, 0.0705], ["N", 0.8333, 0.1667, 0.0705], ["Ga", 0.0, 0.5, 0.1132], ["Ga", 0.1667, 0.8333, 0.1132], ["Ga", 0.0, 0.0, 0.1132], ["Ga", 0.1667, 0.3333, 0.1132], ["Ga", 0.3333, 0.6667, 0.1132], ["Ga", 0.3333, 0.1667, 0.1132], ["Ga", 0.5, 0.5, 0.1132], ["Ga", 0.6667, 0.8333, 0.1132], ["Ga", 0.5, 0.0, 0.1132], ["Ga", 0.6667, 0.3333, 0.1132], ["Ga", 0.8333, 0.6667, 0.1132], ["Ga", 0.8333, 0.1667, 0.1132], ["N", 0.1667, 0.6667, 0.1271], ["N", 0.3333, 1.0, 0.1271], ["N", 0.1667, 0.1667, 0.1271], ["N", 0.3333, 0.5, 0.1271], ["N", 0.5, 0.8333, 0.1271], ["N", 0.5, 0.3333, 0.1271], ["N", 0.6667, 0.6667, 0.1271], ["N", 0.8333, 1.0, 0.1271], ["N", 0.6667, 0.1667, 0.1271], ["N", 0.8333, 0.5, 0.1271], ["N", 0.0, 0.8333, 0.1271], ["N", 1.0, 0.3333, 0.1271], ["Ga", 0.1667, 0.6667, 0.1697], ["Ga", 0.3333, 1.0, 0.1697], ["Ga", 0.1667, 0.1667, 0.1697], ["Ga", 0.3333, 0.5, 0.1697], ["Ga", 0.5, 0.8333, 0.1697], ["Ga", 0.5, 0.3333, 0.1697], ["Ga", 0.6667, 0.6667, 0.1697], ["Ga", 0.8333, 1.0, 0.1697], ["Ga", 0.6667, 0.1667, 0.1697], ["Ga", 0.8333, 0.5, 0.1697], ["Ga", 0.0, 0.8333, 0.1697], ["Ga", 1.0, 0.3333, 0.1697], ["N", 0.0, 0.5, 0.1837], ["N", 0.1667, 0.8333, 0.1837], ["N", 0.0, 0.0, 0.1837], ["N", 0.1667, 0.3333, 0.1837], ["N", 0.3333, 0.6667, 0.1837], ["N", 0.3333, 0.1667, 0.1837], ["N", 0.5, 0.5, 0.1837], ["N", 0.6667, 0.8333, 0.1837], ["N", 0.5, 0.0, 0.1837], ["N", 0.6667, 0.3333, 0.1837], ["N", 0.8333, 0.6667, 0.1837], ["N", 0.8333, 0.1667, 0.1837], ["Ga", 0.0, 0.5, 0.2263], ["Ga", 0.1667, 0.8333, 0.2263], ["Ga", 0.0, 0.0, 0.2263], ["Ga", 0.1667, 0.3333, 0.2263], ["Ga", 0.3333, 0.6667, 0.2263], ["Ga", 0.3333, 0.1667, 0.2263], ["Ga", 0.5, 0.5, 0.2263], ["Ga", 0.6667, 0.8333, 0.2263], ["Ga", 0.5, 0.0, 0.2263], ["Ga", 0.6667, 0.3333, 0.2263], ["Ga", 0.8333, 0.6667, 0.2263], ["Ga", 0.8333, 0.1667, 0.2263], ["N", 0.1667, 0.6667, 0.2403], ["N", 0.3333, 1.0, 0.2403], ["N", 0.1667, 0.1667, 0.2403], ["N", 0.3333, 0.5, 0.2403], ["N", 0.5, 0.8333, 0.2403], ["N", 0.5, 0.3333, 0.2403], ["N", 0.6667, 0.6667, 0.2403], ["N", 0.8333, 1.0, 0.2403], ["N", 0.6667, 0.1667, 0.2403], ["N", 0.8333, 0.5, 0.2403], ["N", 0.0, 0.8333, 0.2403], ["N", 1.0, 0.3333, 0.2403], ["H", 0.3333, 1.0, 0.2625], ["H", 0.1667, 0.1667, 0.2625], ["H", 0.3333, 0.5, 0.2625], ["H", 0.5, 0.8333, 0.2625], ["H", 0.6667, 0.6667, 0.2625], ["H", 0.6667, 0.1667, 0.2625], ["H", 0.8333, 0.5, 0.2625], ["H", 0.0, 0.8333, 0.2625], ["H", 1.0, 0.3333, 0.2625], ["Ga", 0.6676, 0.1768, 0.9435], ["Al", 0.9486, 0.5375, 0.7796], ["O", 0.1495, 0.0303, 0.7936], ["Ga", 0.687, 0.9985, 0.6651], ["O", 0.2848, 0.1908, 0.7465], ["O", 0.5286, 0.0089, 0.6514], ["Al", 0.2393, 0.294, 0.7282], ["Ga", 0.3692, 0.8569, 0.773], ["O", 0.1699, 0.9518, 0.9059], ["O", 0.4456, 0.2985, 0.9081], ["O", 0.7948, 0.6983, 0.8548], ["O", 0.2242, 0.5509, 0.6988], ["O", 0.3816, 0.718, 0.7532], ["Ga", 0.1494, 0.6806, 0.8257], ["Ga", 0.7831, 0.3462, 0.831], ["O", 0.1573, 0.3517, 0.96], ["Ga", 0.0431, 0.9963, 0.7244], ["Ga", 0.5322, 0.8365, 0.9428], ["O", 0.6023, 0.2878, 0.9602], ["O", 0.4141, 0.3784, 0.8505], ["O", 0.088, 0.5189, 0.8018], ["Al", 0.7762, 0.0616, 0.8411], ["Ga", 0.6951, 0.0161, 0.7753], ["O", 0.8244, 0.0795, 0.804], ["O", 0.5103, 0.6379, 0.8644], ["O", 0.174, 0.9832, 0.6936], ["O", 0.1111, 0.2537, 0.8074], ["O", 0.8307, 0.2485, 0.9653], ["O", 0.6189, 0.7225, 0.8101], ["O", 0.2804, 0.8449, 0.8074], ["O", 0.5552, 0.5578, 0.7555], ["O", 0.9368, 0.6445, 0.9103], ["O", 0.503, 0.5356, 0.6511], ["O", 0.3791, 0.981, 0.8674], ["Al", 0.4886, 0.3009, 0.828], ["O", 0.83, 0.5892, 0.758], ["Al", 0.157, 0.6607, 0.6725], ["O", 0.9567, 0.2969, 0.7045], ["O", 0.6664, 0.8547, 0.756], ["O", 0.5328, 0.998, 0.9577], ["Ga", 0.3255, 0.4847, 0.6696], ["O", 0.0636, 0.8676, 0.7453], ["Ga", 0.7946, 0.6657, 0.9272], ["O", 0.0063, 0.489, 0.6538], ["Ga", 0.1632, 0.9751, 0.9433], ["O", 0.0443, 0.9963, 0.6502], ["O", 0.1415, 0.7881, 0.6492], ["Ga", 0.5117, 0.1632, 0.6652], ["Ga", 0.3088, 0.9668, 0.7136], ["O", 0.693, 0.5734, 0.7014], ["O", 0.5299, 0.9325, 0.795], ["O", 0.7042, 0.8795, 0.9602], ["O", 0.542, 0.8124, 0.9043], ["O", 0.4477, 0.4393, 0.9613], ["Ga", 0.9179, 0.6529, 0.8693], ["O", 0.0031, 0.6876, 0.8025], ["O", 0.6067, 0.2713, 0.8489], ["Al", 0.2255, 0.8593, 0.8854], ["Al", 0.7828, 0.8039, 0.8271], ["Al", 0.9921, 0.315, 0.9424], ["O", 0.0097, 0.6706, 0.6938], ["O", 0.8278, 0.1725, 0.6516], ["Al", 0.3094, 0.1064, 0.7752], ["O", 0.041, 0.5108, 0.9606], ["O", 0.1472, 0.8103, 0.9595], ["Ga", 0.3256, 0.4921, 0.9445], ["Ga", 0.5568, 0.1232, 0.8737], ["O", 0.3791, 0.4138, 0.7049], ["Ga", 0.1822, 0.4218, 0.7918], ["Al", 0.5431, 0.4722, 0.7226], ["Ga", 0.4326, 0.897, 0.8338], ["O", 0.3877, 0.672, 0.9609], ["O", 0.6367, 0.59, 0.9048], ["Al", 0.1846, 0.138, 0.6695], ["O", 0.7387, 0.0096, 0.7031], ["Ga", 0.3885, 0.7153, 0.7128], ["O", 0.3519, 0.1646, 0.6523], ["Al", 0.863, 0.147, 0.7254], ["Ga", 0.7215, 0.8418, 0.7192], ["Ga", 0.087, 0.4469, 0.726], ["Ga", 0.4878, 0.5502, 0.828], ["Ga", 0.6583, 0.4735, 0.7748], ["O", 0.6769, 0.8384, 0.6506], ["O", 0.7908, 0.3923, 0.7938], ["O", 0.8299, 0.8418, 0.9129], ["O", 0.7822, 0.6109, 0.9635], ["Ga", 0.0076, 0.82, 0.672], ["O", 0.8516, 0.239, 0.8515], ["O", 0.9183, 0.1418, 0.9283], ["O", 0.6758, 0.3134, 0.6515], ["O", 0.4968, 0.1243, 0.7044], ["Ga", 0.6852, 0.7644, 0.8837], ["O", 0.5936, 0.4666, 0.8111], ["Al", 0.4554, 0.2944, 0.9446], ["O", 0.5496, 0.7153, 0.7016], ["O", 0.897, 0.8864, 0.7989], ["Ga", 0.8646, 0.5662, 0.7188], ["O", 0.2428, 0.7285, 0.9071], ["O", 0.6048, 0.0139, 0.8504], ["O", 0.12, 0.1722, 0.7027], ["O", 0.3069, 0.8113, 0.6979], ["O", 0.7827, 0.9183, 0.855], ["O", 0.2087, 0.3104, 0.6516], ["O", 0.2958, 0.6285, 0.6507], ["O", 0.312, 0.1395, 0.9605], ["Ga", 0.0281, 0.8445, 0.7839], ["Ga", 0.8731, 0.3355, 0.8856], ["Ga", 0.3719, 0.6744, 0.8854], ["O", 0.6891, 0.2056, 0.9037], ["Ga", 0.5205, 0.6841, 0.7745], ["O", 0.9474, 0.0804, 0.7487], ["O", 0.7724, 0.3707, 0.7055], ["O", 0.0067, 0.5296, 0.7441], ["O", 0.727, 0.1568, 0.7471], ["O", 0.8347, 0.7028, 0.6503], ["Ga", 0.8566, 0.3386, 0.6727], ["Al", 0.8697, 0.9751, 0.938], ["Al", 0.6401, 0.24, 0.7281], ["O", 0.4371, 0.1815, 0.8009], ["O", 0.367, 0.5477, 0.7994], ["O", 0.0085, 0.4166, 0.9113], ["O", 0.0062, 0.9784, 0.9603], ["O", 0.3206, 0.7134, 0.8491], ["O", 0.3529, 0.9895, 0.753], ["O", 0.882, 0.8616, 0.7028], ["Ga", 0.4656, 0.4514, 0.8883], ["O", 0.3338, 0.5048, 0.9053], ["O", 0.58, 0.348, 0.7429], ["Ga", 0.6694, 0.6697, 0.6695], ["Ga", 0.0833, 0.6404, 0.9314], ["Ga", 0.0051, 0.0858, 0.7908], ["O", 0.1781, 0.3863, 0.7501], ["O", 0.1014, 0.7539, 0.8583], ["O", 0.8769, 0.4736, 0.8608]]}, "structure_after_r2scan": {"lattice_angstrom": [[9.567, 5.524, 0.0], [-9.567, 5.524, 0.0], [0.0, 0.0, 45.905]], "sites_fractional": [["Ga", 0.0042, 0.5014, 0.6129], ["Ga", 0.166, 0.8293, 0.6103], ["Ga", 0.0028, 0.9978, 0.6108], ["Ga", 0.1709, 0.3299, 0.6121], ["Ga", 0.3309, 0.6626, 0.6116], ["Ga", 0.3347, 0.1667, 0.6109], ["Ga", 0.501, 0.5029, 0.6113], ["Ga", 0.6688, 0.832, 0.61], ["Ga", 0.5027, 0.9983, 0.61], ["Ga", 0.67, 0.3333, 0.6109], ["Ga", 0.8362, 0.67, 0.6109], ["Ga", 0.8361, 0.1702, 0.6107], ["N", 0.167, 0.6638, 0.5965], ["N", 0.3351, 0.9991, 0.5978], ["N", 0.1692, 0.1653, 0.5967], ["N", 0.3335, 0.4978, 0.597], ["N", 0.4994, 0.83, 0.5975], ["N", 0.5025, 0.3353, 0.5981], ["N", 0.668, 0.6662, 0.5966], ["N", 0.8365, 0.0021, 0.5976], ["N", 0.6683, 0.1664, 0.5961], ["N", 0.8366, 0.5014, 0.5983], ["N", 0.0018, 0.8329, 0.5961], ["N", 0.0052, 0.3346, 0.5984], ["Ga", 0.1664, 0.6658, 0.5547], ["Ga", 0.3333, 0.9998, 0.5549], ["Ga", 0.167, 0.1668, 0.5546], ["Ga", 0.3331, 0.4996, 0.5549], ["Ga", 0.4993, 0.8324, 0.5548], ["Ga", 0.5004, 0.334, 0.5551], ["Ga", 0.6668, 0.6663, 0.5545], ["Ga", 0.8342, 0.0007, 0.5549], ["Ga", 0.667, 0.1668, 0.5542], ["Ga", 0.8344, 0.5006, 0.5553], ["Ga", 0.0001, 0.8333, 0.5544], ["Ga", 0.0014, 0.3341, 0.5553], ["N", 0.0, 0.5, 0.5407], ["N", 0.1667, 0.8333, 0.5407], ["N", 0.0, 0.0, 0.5407], ["N", 0.1667, 0.3333, 0.5407], ["N", 0.3333, 0.6667, 0.5407], ["N", 0.3333, 0.1667, 0.5407], ["N", 0.5, 0.5, 0.5407], ["N", 0.6667, 0.8333, 0.5407], ["N", 0.5, 0.0, 0.5407], ["N", 0.6667, 0.3333, 0.5407], ["N", 0.8333, 0.6667, 0.5407], ["N", 0.8333, 0.1667, 0.5407], ["Ga", 0.0, 0.5, 0.4981], ["Ga", 0.1667, 0.8333, 0.4981], ["Ga", 0.0, 0.0, 0.4981], ["Ga", 0.1667, 0.3333, 0.4981], ["Ga", 0.3333, 0.6667, 0.4981], ["Ga", 0.3333, 0.1667, 0.4981], ["Ga", 0.5, 0.5, 0.4981], ["Ga", 0.6667, 0.8333, 0.4981], ["Ga", 0.5, 0.0, 0.4981], ["Ga", 0.6667, 0.3333, 0.4981], ["Ga", 0.8333, 0.6667, 0.4981], ["Ga", 0.8333, 0.1667, 0.4981], ["N", 0.1667, 0.6667, 0.4841], ["N", 0.3333, 1.0, 0.4841], ["N", 0.1667, 0.1667, 0.4841], ["N", 0.3333, 0.5, 0.4841], ["N", 0.5, 0.8333, 0.4841], ["N", 0.5, 0.3333, 0.4841], ["N", 0.6667, 0.6667, 0.4841], ["N", 0.8333, 1.0, 0.4841], ["N", 0.6667, 0.1667, 0.4841], ["N", 0.8333, 0.5, 0.4841], ["N", 0.0, 0.8333, 0.4841], ["N", 1.0, 0.3333, 0.4841], ["Ga", 0.1667, 0.6667, 0.4415], ["Ga", 0.3333, 1.0, 0.4415], ["Ga", 0.1667, 0.1667, 0.4415], ["Ga", 0.3333, 0.5, 0.4415], ["Ga", 0.5, 0.8333, 0.4415], ["Ga", 0.5, 0.3333, 0.4415], ["Ga", 0.6667, 0.6667, 0.4415], ["Ga", 0.8333, 1.0, 0.4415], ["Ga", 0.6667, 0.1667, 0.4415], ["Ga", 0.8333, 0.5, 0.4415], ["Ga", 0.0, 0.8333, 0.4415], ["Ga", 1.0, 0.3333, 0.4415], ["N", 0.0, 0.5, 0.4275], ["N", 0.1667, 0.8333, 0.4275], ["N", 0.0, 0.0, 0.4275], ["N", 0.1667, 0.3333, 0.4275], ["N", 0.3333, 0.6667, 0.4275], ["N", 0.3333, 0.1667, 0.4275], ["N", 0.5, 0.5, 0.4275], ["N", 0.6667, 0.8333, 0.4275], ["N", 0.5, 0.0, 0.4275], ["N", 0.6667, 0.3333, 0.4275], ["N", 0.8333, 0.6667, 0.4275], ["N", 0.8333, 0.1667, 0.4275], ["Ga", 0.0, 0.5, 0.3849], ["Ga", 0.1667, 0.8333, 0.3849], ["Ga", 0.0, 0.0, 0.3849], ["Ga", 0.1667, 0.3333, 0.3849], ["Ga", 0.3333, 0.6667, 0.3849], ["Ga", 0.3333, 0.1667, 0.3849], ["Ga", 0.5, 0.5, 0.3849], ["Ga", 0.6667, 0.8333, 0.3849], ["Ga", 0.5, 0.0, 0.3849], ["Ga", 0.6667, 0.3333, 0.3849], ["Ga", 0.8333, 0.6667, 0.3849], ["Ga", 0.8333, 0.1667, 0.3849], ["N", 0.1667, 0.6667, 0.371], ["N", 0.3333, 1.0, 0.371], ["N", 0.1667, 0.1667, 0.371], ["N", 0.3333, 0.5, 0.371], ["N", 0.5, 0.8333, 0.371], ["N", 0.5, 0.3333, 0.371], ["N", 0.6667, 0.6667, 0.371], ["N", 0.8333, 1.0, 0.371], ["N", 0.6667, 0.1667, 0.371], ["N", 0.8333, 0.5, 0.371], ["N", 0.0, 0.8333, 0.371], ["N", 1.0, 0.3333, 0.371], ["H", 0.3333, 1.0, 0.3487], ["H", 0.1667, 0.1667, 0.3487], ["H", 0.3333, 0.5, 0.3487], ["H", 0.5, 0.8333, 0.3487], ["H", 0.6667, 0.6667, 0.3487], ["H", 0.6667, 0.1667, 0.3487], ["H", 0.8333, 0.5, 0.3487], ["H", 0.0, 0.8333, 0.3487], ["H", 1.0, 0.3333, 0.3487], ["Ga", 0.001, 0.5026, 0.9994], ["Ga", 0.1604, 0.8259, 0.9992], ["Ga", 0.9992, 0.9993, 0.0005], ["Ga", 0.1632, 0.3341, 0.0004], ["Ga", 0.3362, 0.6687, 0.001], ["Ga", 0.3284, 0.1627, 0.0008], ["Ga", 0.4972, 0.4982, 0.0], ["Ga", 0.6719, 0.84, 0.0001], ["Ga", 0.4988, 0.0006, 0.9996], ["Ga", 0.6626, 0.3346, 0.9992], ["Ga", 0.8285, 0.6647, 0.9998], ["Ga", 0.8298, 0.1755, 0.0018], ["N", 0.1694, 0.6675, 0.0142], ["N", 0.3296, 0.9954, 0.0131], ["N", 0.1644, 0.1675, 0.0139], ["N", 0.3312, 0.4997, 0.0141], ["N", 0.5027, 0.8372, 0.0137], ["N", 0.4961, 0.332, 0.0143], ["N", 0.6613, 0.6685, 0.0138], ["N", 0.8363, 0.0081, 0.0137], ["N", 0.6594, 0.1668, 0.0146], ["N", 0.8316, 0.4976, 0.0135], ["N", 0.9962, 0.8311, 0.0141], ["N", 0.0002, 0.3364, 0.0149], ["Ga", 0.167, 0.6668, 0.0565], ["Ga", 0.3329, 0.9989, 0.0561], ["Ga", 0.1663, 0.1671, 0.0565], ["Ga", 0.3332, 0.4999, 0.0565], ["Ga", 0.5006, 0.8342, 0.0564], ["Ga", 0.4999, 0.3334, 0.0565], ["Ga", 0.6658, 0.6668, 0.0563], ["Ga", 0.8341, 0.0013, 0.0565], ["Ga", 0.6651, 0.1668, 0.0568], ["Ga", 0.8331, 0.4993, 0.0561], ["Ga", 0.9994, 0.8326, 0.0564], ["Ga", 0.0005, 0.3343, 0.0568], ["N", 0.0, 0.5, 0.0705], ["N", 0.1667, 0.8333, 0.0705], ["N", 0.0, 0.0, 0.0705], ["N", 0.1667, 0.3333, 0.0705], ["N", 0.3333, 0.6667, 0.0705], ["N", 0.3333, 0.1667, 0.0705], ["N", 0.5, 0.5, 0.0705], ["N", 0.6667, 0.8333, 0.0705], ["N", 0.5, 0.0, 0.0705], ["N", 0.6667, 0.3333, 0.0705], ["N", 0.8333, 0.6667, 0.0705], ["N", 0.8333, 0.1667, 0.0705], ["Ga", 0.0, 0.5, 0.1132], ["Ga", 0.1667, 0.8333, 0.1132], ["Ga", 0.0, 0.0, 0.1132], ["Ga", 0.1667, 0.3333, 0.1132], ["Ga", 0.3333, 0.6667, 0.1132], ["Ga", 0.3333, 0.1667, 0.1132], ["Ga", 0.5, 0.5, 0.1132], ["Ga", 0.6667, 0.8333, 0.1132], ["Ga", 0.5, 0.0, 0.1132], ["Ga", 0.6667, 0.3333, 0.1132], ["Ga", 0.8333, 0.6667, 0.1132], ["Ga", 0.8333, 0.1667, 0.1132], ["N", 0.1667, 0.6667, 0.1271], ["N", 0.3333, 1.0, 0.1271], ["N", 0.1667, 0.1667, 0.1271], ["N", 0.3333, 0.5, 0.1271], ["N", 0.5, 0.8333, 0.1271], ["N", 0.5, 0.3333, 0.1271], ["N", 0.6667, 0.6667, 0.1271], ["N", 0.8333, 1.0, 0.1271], ["N", 0.6667, 0.1667, 0.1271], ["N", 0.8333, 0.5, 0.1271], ["N", 0.0, 0.8333, 0.1271], ["N", 1.0, 0.3333, 0.1271], ["Ga", 0.1667, 0.6667, 0.1697], ["Ga", 0.3333, 1.0, 0.1697], ["Ga", 0.1667, 0.1667, 0.1697], ["Ga", 0.3333, 0.5, 0.1697], ["Ga", 0.5, 0.8333, 0.1697], ["Ga", 0.5, 0.3333, 0.1697], ["Ga", 0.6667, 0.6667, 0.1697], ["Ga", 0.8333, 1.0, 0.1697], ["Ga", 0.6667, 0.1667, 0.1697], ["Ga", 0.8333, 0.5, 0.1697], ["Ga", 0.0, 0.8333, 0.1697], ["Ga", 1.0, 0.3333, 0.1697], ["N", 0.0, 0.5, 0.1837], ["N", 0.1667, 0.8333, 0.1837], ["N", 0.0, 0.0, 0.1837], ["N", 0.1667, 0.3333, 0.1837], ["N", 0.3333, 0.6667, 0.1837], ["N", 0.3333, 0.1667, 0.1837], ["N", 0.5, 0.5, 0.1837], ["N", 0.6667, 0.8333, 0.1837], ["N", 0.5, 0.0, 0.1837], ["N", 0.6667, 0.3333, 0.1837], ["N", 0.8333, 0.6667, 0.1837], ["N", 0.8333, 0.1667, 0.1837], ["Ga", 0.0, 0.5, 0.2263], ["Ga", 0.1667, 0.8333, 0.2263], ["Ga", 0.0, 0.0, 0.2263], ["Ga", 0.1667, 0.3333, 0.2263], ["Ga", 0.3333, 0.6667, 0.2263], ["Ga", 0.3333, 0.1667, 0.2263], ["Ga", 0.5, 0.5, 0.2263], ["Ga", 0.6667, 0.8333, 0.2263], ["Ga", 0.5, 0.0, 0.2263], ["Ga", 0.6667, 0.3333, 0.2263], ["Ga", 0.8333, 0.6667, 0.2263], ["Ga", 0.8333, 0.1667, 0.2263], ["N", 0.1667, 0.6667, 0.2403], ["N", 0.3333, 1.0, 0.2403], ["N", 0.1667, 0.1667, 0.2403], ["N", 0.3333, 0.5, 0.2403], ["N", 0.5, 0.8333, 0.2403], ["N", 0.5, 0.3333, 0.2403], ["N", 0.6667, 0.6667, 0.2403], ["N", 0.8333, 1.0, 0.2403], ["N", 0.6667, 0.1667, 0.2403], ["N", 0.8333, 0.5, 0.2403], ["N", 0.0, 0.8333, 0.2403], ["N", 1.0, 0.3333, 0.2403], ["H", 0.3333, 1.0, 0.2625], ["H", 0.1667, 0.1667, 0.2625], ["H", 0.3333, 0.5, 0.2625], ["H", 0.5, 0.8333, 0.2625], ["H", 0.6667, 0.6667, 0.2625], ["H", 0.6667, 0.1667, 0.2625], ["H", 0.8333, 0.5, 0.2625], ["H", 0.0, 0.8333, 0.2625], ["H", 1.0, 0.3333, 0.2625], ["Ga", 0.6622, 0.1792, 0.9434], ["Al", 0.9345, 0.5431, 0.7797], ["O", 0.133, 0.0366, 0.792], ["Ga", 0.6811, 0.0016, 0.6649], ["O", 0.2896, 0.214, 0.7482], ["O", 0.5237, 0.012, 0.651], ["Al", 0.2285, 0.2994, 0.7286], ["Ga", 0.3518, 0.8607, 0.7731], ["O", 0.1556, 0.9545, 0.9058], ["O", 0.4382, 0.3021, 0.9077], ["O", 0.7802, 0.7028, 0.8547], ["O", 0.2083, 0.5571, 0.6989], ["O", 0.3648, 0.7215, 0.7534], ["Ga", 0.1332, 0.6859, 0.8257], ["Ga", 0.7708, 0.3525, 0.8312], ["O", 0.1513, 0.354, 0.9598], ["Ga", 0.0204, 0.9959, 0.7237], ["Ga", 0.5267, 0.8394, 0.9428], ["O", 0.5967, 0.2898, 0.96], ["O", 0.399, 0.3817, 0.8507], ["O", 0.0737, 0.5251, 0.8016], ["Al", 0.7612, 0.0671, 0.841], ["Ga", 0.6779, 0.0209, 0.7756], ["O", 0.8079, 0.0848, 0.804], ["O", 0.4956, 0.642, 0.8644], ["O", 0.1633, 0.985, 0.6933], ["O", 0.0927, 0.2585, 0.8074], ["O", 0.8256, 0.2512, 0.9652], ["O", 0.6044, 0.7251, 0.81], ["O", 0.2632, 0.8498, 0.8073], ["O", 0.5446, 0.5661, 0.7551], ["O", 0.9234, 0.647, 0.9103], ["O", 0.5021, 0.5422, 0.651], ["O", 0.3646, 0.988, 0.8674], ["Al", 0.4744, 0.3041, 0.8286], ["O", 0.8172, 0.5953, 0.7579], ["Al", 0.1487, 0.662, 0.673], ["O", 0.9459, 0.2995, 0.7044], ["O", 0.6492, 0.8601, 0.7562], ["O", 0.5274, 0.0006, 0.9577], ["Ga", 0.3239, 0.49, 0.6695], ["O", 0.0432, 0.8703, 0.7446], ["Ga", 0.7822, 0.6705, 0.9271], ["O", 0.9994, 0.4919, 0.6537], ["Ga", 0.1553, 0.9767, 0.9433], ["O", 0.0401, 0.0002, 0.6498], ["O", 0.1364, 0.7888, 0.649], ["Ga", 0.5056, 0.1649, 0.6652], ["Ga", 0.2995, 0.9722, 0.7135], ["O", 0.6824, 0.577, 0.7014], ["O", 0.5123, 0.9353, 0.795], ["O", 0.6994, 0.8845, 0.9601], ["O", 0.5307, 0.8174, 0.9041], ["O", 0.4411, 0.4402, 0.9612], ["Ga", 0.904, 0.6584, 0.8694], ["O", 0.9877, 0.6934, 0.8023], ["O", 0.5958, 0.2806, 0.8498], ["Al", 0.212, 0.863, 0.8852], ["Al", 0.7672, 0.8085, 0.8272], ["Al", 0.9864, 0.321, 0.9421], ["O", 0.9998, 0.6733, 0.6936], ["O", 0.8223, 0.1751, 0.6513], ["Al", 0.2975, 0.1142, 0.7757], ["O", 0.0367, 0.5133, 0.9605], ["O", 0.1384, 0.8117, 0.9593], ["Ga", 0.3201, 0.4948, 0.9444], ["Ga", 0.5427, 0.1297, 0.8739], ["O", 0.368, 0.421, 0.7049], ["Ga", 0.1668, 0.4267, 0.7918], ["Al", 0.5322, 0.4776, 0.7228], ["Ga", 0.4169, 0.9047, 0.8336], ["O", 0.3844, 0.6746, 0.9609], ["O", 0.623, 0.5951, 0.9051], ["Al", 0.1785, 0.1407, 0.6698], ["O", 0.7234, 0.0157, 0.7033], ["Ga", 0.3741, 0.7184, 0.7133], ["O", 0.3459, 0.1662, 0.6522], ["Al", 0.8476, 0.1519, 0.7258], ["Ga", 0.7029, 0.8463, 0.7195], ["Ga", 0.0732, 0.4514, 0.7262], ["Ga", 0.4723, 0.5536, 0.828], ["Ga", 0.6459, 0.48, 0.7749], ["O", 0.6742, 0.8432, 0.6504], ["O", 0.7766, 0.398, 0.7939], ["O", 0.8191, 0.8466, 0.9125], ["O", 0.7728, 0.6149, 0.9634], ["Ga", 0.0053, 0.8236, 0.6713], ["O", 0.8394, 0.2445, 0.8515], ["O", 0.9129, 0.148, 0.9277], ["O", 0.6698, 0.314, 0.6511], ["O", 0.4876, 0.1296, 0.7044], ["Ga", 0.6712, 0.7692, 0.8836], ["O", 0.5751, 0.4675, 0.8107], ["Al", 0.4498, 0.2963, 0.9443], ["O", 0.5347, 0.721, 0.7011], ["O", 0.8811, 0.8913, 0.7991], ["Ga", 0.8535, 0.5711, 0.7189], ["O", 0.2293, 0.7306, 0.9065], ["O", 0.5903, 0.0227, 0.8498], ["O", 0.113, 0.1746, 0.7031], ["O", 0.2983, 0.818, 0.6975], ["O", 0.7652, 0.9223, 0.8549], ["O", 0.2064, 0.3137, 0.6517], ["O", 0.2913, 0.6291, 0.6507], ["O", 0.3075, 0.1406, 0.9602], ["Ga", 0.0111, 0.8492, 0.7835], ["Ga", 0.8609, 0.3415, 0.8856], ["Ga", 0.3597, 0.6792, 0.8851], ["O", 0.6784, 0.2083, 0.9037], ["Ga", 0.5049, 0.6878, 0.7748], ["O", 0.9318, 0.0838, 0.7483], ["O", 0.7622, 0.375, 0.705], ["O", 0.9915, 0.533, 0.7442], ["O", 0.7132, 0.1628, 0.7473], ["O", 0.8318, 0.7075, 0.65], ["Ga", 0.8492, 0.342, 0.6727], ["Al", 0.8646, 0.9812, 0.9376], ["Al", 0.6299, 0.2476, 0.728], ["O", 0.4192, 0.178, 0.8028], ["O", 0.3519, 0.5502, 0.7992], ["O", 0.9966, 0.4234, 0.9114], ["O", 0.9997, 0.9834, 0.9601], ["O", 0.3069, 0.7208, 0.8491], ["O", 0.3365, 0.9945, 0.7529], ["O", 0.8608, 0.8641, 0.7019], ["Ga", 0.453, 0.4544, 0.8884], ["O", 0.3217, 0.5082, 0.9053], ["O", 0.572, 0.356, 0.7426], ["Ga", 0.669, 0.6781, 0.6698], ["Ga", 0.0694, 0.6368, 0.9303], ["Ga", 0.9891, 0.0904, 0.7909], ["O", 0.164, 0.3903, 0.75], ["O", 0.0867, 0.7606, 0.8582], ["O", 0.8667, 0.4804, 0.8607]]}, "definitions": "The barrier for holes is the channel's valence edge less the insulator's, and that for electrons is the insulator's conduction edge less the channel's. By our own rule, the glass's valence edge passes over one filled level for every 20 anions, which in oxides usually puts it 0.2 to 0.7 eV under the highest, and with nitrogen can put it further. Its conduction edge passes over up to as many empty levels that are spread over fewer than ten atoms.", "run_times": ["r²SCAN and HSE06 on the channel's crystal (4 atoms): 11 s on 16 vCPUs (Intel Xeon).", "melt, quench and vibrations of the glass with PET-MAD, 6 runs (125 atoms): 1,262 to 3,240 s each on 4 vCPUs (AMD EPYC, Intel Xeon).", "r²SCAN relaxation of the glass in the DFT code, 6 runs (125 atoms): 113 to 561 s each on 16 vCPUs (AMD EPYC, Intel Xeon).", "levels of the glass in the DFT code, once with HSE06 and twice with dielectric-dependent PBE0, 6 runs (125 atoms): 274 to 1,217 s each on 16 vCPUs (AMD EPYC, Intel Xeon).", "melt and quench of the insulator on the channel with PET-MAD, 10 runs (302 atoms): 738 to 2,242 s each on 16 vCPUs (AMD EPYC, Intel Xeon).", "r²SCAN relaxation of the stack in the DFT code, 10 runs (392 atoms): 345 to 750 s each on 16 vCPUs (AMD EPYC, Intel Xeon)."]}